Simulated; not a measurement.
{"material": "ScIn₃ on InP(001)", "family": "metallic compounds on III–V and II–VI semiconductors", "design": {"semiconductor": "InP", "face": "(001)", "contact": "ScIn3"}, "name": "ScIn₃ on InP(001)", "semiconductor": "InP", "semiconductor_face": "(001)", "contact": "ScIn3", "contact_structure": "relaxed from COD 1539387", "contact_space_group": "Pm-3m", "spin": "none, so any magnetic order is left out", "terminating_element": null, "segregated_element": null, "method": "Periodic cells of alternating semiconductor and contact, each with two interfaces and its own orientation of the contact, which takes the strain. The learned potential PET-MAD chose each cell's endings and arrangement. Our DFT code then relaxed all but the semiconductor's middle in r²SCAN (PAW, 480 eV). A barrier joins r²SCAN's Fermi level to the bulk's HSE06 band edges through the electrostatic potential in that middle, with spin–orbit coupling in the valence edge. It and the interface energy are means of the cell's two interfaces. The interface energy is against the bulk semiconductor and the strained contact, whose strain energy is the learned potential's, at the chemical potentials given, and against the pure element for any added atoms. A relaxation has settled once its forces are under 0.12 eV/Å and the next step promises under 0.03 eV, or once they are under 0.35 eV/Å and two steps have gained under 0.03 eV.", "check_against_measurements": {"summary": "This method failed its comparison with measurements on such contacts. Against 47 published barriers of cleanly laid contacts on III–V crystals, nearly all pure metals and two on an antimony-covered face, it was 0.30 eV off (root mean square), and 0.19 eV too low on average. The difference between two contacts on one crystal was 0.22 eV off, which is worse than the 0.17 eV of predicting none, though the difference between two semiconductors under one metal did beat that. These compounds, the ordered alloys and interface energies are unchecked. So these values are this method's, and aren't known to be a real contact's.", "properties": {}}, "notes": ["every interface is clean and at 0 K; the search lets the outer 3 to 4 Å of each crystal mix, which for a reactive metal can take up most or all of the contact, as that may be only 11 Å thick", "the search is short and can miss the lowest arrangement, and the barriers have no image lowering or band bending", "the k-mesh is shifted to leave out the zone's centre, so states at a band's very edge aren't sampled; a negative barrier means that the Fermi level lies in the band, and its size is rough", "VASP supplied the band edges' small steps from the k-mesh to the true extrema, and the spin–orbit shift"], "caution": "Some of these results are doubtful; see the notes after them.", "electron_barrier_eV": -0.01, "hole_barrier_eV": 1.35, "hse06_band_gap_eV": 1.34, "interface_energy_J_per_m2": 0.14, "values_are": "means over the cells", "cells_without_a_result": 0, "barrier_standard_error_eV": 0.08, "barrier_standard_error_is": "from these cells' scatter", "chemical_potentials_against_the_elements_eV": {"In": -0.27, "P": -0.48, "Sc": -0.81}, "cells": [{"contact_face": "(100)", "contact_strains_percent": [4.0, 4.0], "area_angstrom2": 87.1, "formula": "In79P45Sc17", "electron_barrier_eV": 0.12, "hole_barrier_eV": 1.22, "interface_energy_J_per_m2": 0.29, "rough_electron_barriers_at_the_semiconductors_upper_and_lower_faces_from_the_field_in_its_middle_eV": [0.24, 0.0], "k_mesh": [4, 4, 1], "largest_force_eV_per_angstrom": 0.066, "relaxation_settled": true, "thickest_mixed_layer_angstrom": 0.5, "contact_atoms": 56, "contact_atoms_over_3.6_angstrom_from_the_semiconductors": 39, "structure_from_the_learned_potential": {"lattice_angstrom": [[4.174, 8.349, 0.0], [-8.349, 4.174, 0.0], [0.148, -3.494, 40.372]], "species": ["In", "In", "In", "In", "In", "In", "In", "In", "Sc", "Sc", "Sc", "In", "Sc", "Sc", "In", "In", "P", "P", "P", "P", "In", "In", "In", "In", "In", "P", "P", "P", "P", "P", "In", "In", "In", "In", "In", "P", "P", "P", "P", "P", "In", "In", "In", "In", "In", "P", "P", "P", "P", "P", "In", "In", "In", "In", "In", "P", "P", "P", "P", "P", "In", "In", "In", "In", "In", "P", "P", "P", "P", "P", "In", "In", "In", "In", "In", "P", "P", "P", "P", "P", "In", "In", "In", "In", "In", "P", "P", "P", "P", "P", "In", "In", "In", "In", "In", "P", "P", "P", "P", "P", "In", "In", "Sc", "Sc", "Sc", "In", "P", "In", "Sc", "In", "In", "In", "In", "In", "In", "In", "In", "Sc", "Sc", "Sc", "Sc", "In", "In", "In", "In", "In", "In", "In", "In", "In", "In", "In", "In", "Sc", "Sc", "Sc", "Sc", "In", "In", "In", "In"], "cartesian_positions_angstrom": [[-2.23, 3.379, -15.868], [3.08, 8.558, -15.807], [0.002, 7.67, -15.786], [1.003, 4.421, -15.733], [-6.217, 5.507, -15.708], [-1.071, 10.682, -15.671], [-3.14, 6.588, -15.444], [-4.182, 9.507, -15.453], [1.808, 6.607, -13.725], [-4.218, 4.321, -13.578], [-1.987, 1.737, -13.389], [-0.886, 4.671, -13.352], [-6.092, 7.288, -13.264], [-1.213, 8.726, -13.26], [-7.597, 4.129, -13.3], [-4.093, 9.656, -12.366], [-4.023, 2.23, -11.943], [0.075, 2.339, -11.914], [-0.135, 6.712, -11.887], [-4.254, 6.313, -11.838], [2.086, 6.224, -10.505], [-2.034, 10.371, -10.49], [-2.172, 6.341, -10.302], [-2.044, 2.134, -10.229], [-6.235, 6.227, -10.192], [2.13, 8.291, -8.935], [-6.281, 4.06, -8.917], [-2.08, 4.238, -8.852], [2.039, 4.225, -8.862], [-2.064, 8.399, -8.821], [0.047, 8.339, -7.395], [-4.198, 4.164, -7.388], [-4.192, 8.374, -7.386], [-0.003, -0.039, -7.394], [-0.008, 4.19, -7.34], [-4.164, 2.078, -5.926], [-4.183, 6.264, -5.936], [-4.176, 10.433, -5.899], [0.0, 2.064, -5.933], [0.004, 6.276, -5.901], [2.087, 6.262, -4.428], [-2.087, 2.087, -4.428], [-2.087, 6.262, -4.428], [-2.087, 10.436, -4.428], [-6.262, 6.262, -4.428], [2.087, 8.349, -2.952], [-2.087, 4.174, -2.952], [-2.087, 8.349, -2.952], [-6.262, 4.174, -2.952], [2.087, 4.174, -2.952], [-4.174, 8.349, -1.476], [0.0, 0.0, -1.476], [0.0, 4.174, -1.476], [0.0, 8.349, -1.476], [-4.174, 4.174, -1.476], [-4.174, 10.436, 0.0], [0.0, 2.087, 0.0], [0.0, 6.262, 0.0], [-4.174, 2.087, 0.0], [-4.174, 6.262, 0.0], [-2.087, 6.262, 1.476], [-2.087, 10.436, 1.476], [-6.262, 6.262, 1.476], [2.087, 6.262, 1.476], [-2.087, 2.087, 1.476], [-2.087, 8.349, 2.952], [-6.262, 4.174, 2.952], [2.087, 4.174, 2.952], [2.087, 8.349, 2.952], [-2.087, 4.174, 2.952], [0.0, 4.174, 4.428], [0.0, 8.349, 4.428], [-4.174, 4.174, 4.428], [-4.174, 8.349, 4.428], [0.0, 0.0, 4.428], [0.027, 6.262, 5.913], [-4.164, 2.083, 5.918], [-4.193, 6.259, 5.914], [-4.176, 10.441, 5.9], [-0.017, 2.086, 5.914], [-6.291, 6.281, 7.39], [2.113, 6.284, 7.399], [-2.088, 2.068, 7.411], [-2.081, 6.239, 7.342], [-2.093, 10.452, 7.36], [-2.127, 8.337, 8.798], [-6.301, 4.174, 8.852], [-6.248, 8.378, 8.872], [-2.076, 4.174, 8.863], [2.124, 8.342, 8.937], [-0.058, 8.329, 10.246], [-4.202, 4.252, 10.283], [0.01, 4.192, 10.342], [-4.154, 8.233, 10.351], [-8.306, 4.175, 10.462], [-4.139, 2.121, 11.772], [-4.19, 10.32, 11.867], [0.354, 2.158, 11.874], [-0.405, 6.317, 11.909], [-4.192, 6.207, 11.986], [-1.86, 2.507, 13.111], [1.799, 5.641, 13.13], [-0.252, 8.55, 13.483], [-2.262, 5.573, 13.694], [-6.116, 6.719, 13.698], [-5.145, 3.771, 13.758], [2.191, 8.308, 13.842], [-3.233, 8.414, 13.859], [-3.9, 11.458, 14.164], [0.098, 4.084, 15.692], [-3.006, 3.154, 15.964], [-5.178, 9.245, 16.034], [-1.797, 10.238, 16.072], [-0.984, 7.094, 16.078], [-4.137, 6.149, 16.076], [-7.206, 5.208, 16.127], [2.12, 8.265, 16.35], [0.085, 9.306, 18.314], [-3.996, 11.361, 18.211], [-2.014, 5.117, 18.253], [-6.162, 7.231, 18.264], [-5.119, 4.092, 18.21], [-0.923, 2.112, 18.13], [-3.033, 8.219, 18.155], [1.077, 6.057, 18.162], [-3.011, 3.054, 20.349], [-7.222, 5.126, 20.38], [-0.989, 7.193, 20.352], [-5.117, 9.304, 20.338], [-2.016, 10.319, 20.378], [2.228, 8.269, 20.3], [-4.07, 6.182, 20.406], [0.081, 4.065, 20.381], [0.09, 9.317, 22.389], [-4.06, 11.38, 22.448], [-2.02, 5.117, 22.534], [-6.145, 7.179, 22.464], [-5.058, 4.064, 22.575], [-0.979, 2.012, 22.604], [-3.012, 8.226, 22.628], [1.108, 6.169, 22.447]]}, "structure_relaxed_in_r2scan": {"lattice_angstrom": [[4.174, 8.349, 0.0], [-8.349, 4.174, 0.0], [0.149, -3.487, 40.446]], "species": ["In", "In", "In", "In", "In", "In", "In", "In", "Sc", "Sc", "Sc", "In", "Sc", "Sc", "In", "In", "P", "P", "P", "P", "In", "In", "In", "In", "In", "P", "P", "P", "P", "P", "In", "In", "In", "In", "In", "P", "P", "P", "P", "P", "In", "In", "In", "In", "In", "P", "P", "P", "P", "P", "In", "In", "In", "In", "In", "P", "P", "P", "P", "P", "In", "In", "In", "In", "In", "P", "P", "P", "P", "P", "In", "In", "In", "In", "In", "P", "P", "P", "P", "P", "In", "In", "In", "In", "In", "P", "P", "P", "P", "P", "In", "In", "In", "In", "In", "P", "P", "P", "P", "P", "In", "In", "Sc", "Sc", "Sc", "In", "P", "In", "Sc", "In", "In", "In", "In", "In", "In", "In", "In", "Sc", "Sc", "Sc", "Sc", "In", "In", "In", "In", "In", "In", "In", "In", "In", "In", "In", "In", "Sc", "Sc", "Sc", "Sc", "In", "In", "In", "In"], "cartesian_positions_angstrom": [[-2.248, 3.341, -15.888], [3.118, 8.561, -15.772], [0.023, 7.669, -15.784], [0.965, 4.393, -15.686], [-6.22, 5.518, -15.699], [-1.112, 10.715, -15.649], [-3.062, 6.58, -15.435], [-4.203, 9.499, -15.487], [1.83, 6.604, -13.749], [-4.206, 4.356, -13.604], [-1.973, 1.766, -13.384], [-0.98, 4.719, -13.323], [-6.168, 7.248, -13.209], [-1.179, 8.755, -13.292], [-7.573, 4.116, -13.226], [-4.098, 9.608, -12.394], [-4.019, 2.267, -11.943], [0.059, 2.333, -11.861], [-0.119, 6.757, -11.908], [-4.24, 6.372, -11.836], [2.101, 6.219, -10.535], [-2.057, 10.348, -10.511], [-2.154, 6.349, -10.319], [-2.058, 2.13, -10.236], [-6.224, 6.216, -10.194], [2.122, 8.288, -8.931], [-6.279, 4.049, -8.91], [-2.081, 4.242, -8.85], [2.049, 4.224, -8.86], [-2.068, 8.393, -8.804], [0.045, 8.334, -7.396], [-4.196, 4.162, -7.397], [-4.191, 8.374, -7.387], [-0.005, -0.032, -7.402], [0.001, 4.19, -7.353], [-4.164, 2.079, -5.915], [-4.185, 6.263, -5.926], [-4.179, 10.438, -5.89], [-0.001, 2.068, -5.924], [0.006, 6.272, -5.889], [2.087, 6.262, -4.428], [-2.087, 2.087, -4.428], [-2.087, 6.262, -4.428], [-2.087, 10.436, -4.428], [-6.262, 6.262, -4.428], [2.087, 8.349, -2.952], [-2.087, 4.174, -2.952], [-2.087, 8.349, -2.952], [-6.262, 4.174, -2.952], [2.087, 4.174, -2.952], [-4.174, 8.349, -1.476], [0.0, 0.0, -1.476], [0.0, 4.174, -1.476], [0.0, 8.349, -1.476], [-4.174, 4.174, -1.476], [-4.174, 10.436, 0.0], [0.0, 2.087, 0.0], [0.0, 6.262, 0.0], [-4.174, 2.087, 0.0], [-4.174, 6.262, 0.0], [-2.087, 6.262, 1.476], [-2.087, 10.436, 1.476], [-6.262, 6.262, 1.476], [2.087, 6.262, 1.476], [-2.087, 2.087, 1.476], [-2.087, 8.349, 2.952], [-6.262, 4.174, 2.952], [2.087, 4.174, 2.952], [2.087, 8.349, 2.952], [-2.087, 4.174, 2.952], [0.0, 4.174, 4.428], [0.0, 8.349, 4.428], [-4.174, 4.174, 4.428], [-4.174, 8.349, 4.428], [0.0, 0.0, 4.428], [0.023, 6.263, 5.9], [-4.17, 2.086, 5.901], [-4.196, 6.262, 5.898], [-4.181, 10.441, 5.883], [-0.017, 2.089, 5.902], [-6.288, 6.287, 7.39], [2.111, 6.282, 7.395], [-2.095, 2.072, 7.402], [-2.085, 6.244, 7.339], [-2.099, 10.454, 7.354], [-2.128, 8.342, 8.782], [-6.31, 4.18, 8.83], [-6.246, 8.382, 8.865], [-2.096, 4.18, 8.841], [2.123, 8.346, 8.909], [-0.053, 8.337, 10.226], [-4.218, 4.244, 10.275], [-0.008, 4.185, 10.32], [-4.148, 8.264, 10.358], [-8.309, 4.199, 10.455], [-4.143, 2.117, 11.764], [-4.158, 10.362, 11.844], [0.316, 2.174, 11.858], [-0.392, 6.317, 11.877], [-4.207, 6.21, 11.94], [-1.883, 2.454, 13.136], [1.822, 5.598, 13.076], [-0.278, 8.499, 13.437], [-2.286, 5.608, 13.665], [-6.125, 6.724, 13.687], [-5.216, 3.76, 13.725], [2.158, 8.268, 13.902], [-3.23, 8.416, 13.897], [-3.929, 11.396, 14.215], [0.1, 4.089, 15.657], [-3.007, 3.175, 15.939], [-5.164, 9.232, 16.083], [-1.744, 10.229, 16.042], [-0.968, 7.087, 16.064], [-4.133, 6.133, 16.046], [-7.222, 5.214, 16.107], [2.146, 8.218, 16.407], [0.076, 9.318, 18.302], [-3.944, 11.335, 18.203], [-2.046, 5.128, 18.292], [-6.138, 7.21, 18.287], [-5.122, 4.081, 18.195], [-0.924, 2.134, 18.112], [-3.012, 8.227, 18.148], [1.046, 6.036, 18.18], [-3.018, 3.043, 20.378], [-7.192, 5.1, 20.397], [-0.94, 7.202, 20.385], [-5.129, 9.312, 20.364], [-1.993, 10.306, 20.396], [2.241, 8.26, 20.324], [-4.068, 6.188, 20.425], [0.093, 4.044, 20.423], [0.082, 9.326, 22.468], [-4.04, 11.38, 22.511], [-2.013, 5.119, 22.551], [-6.116, 7.155, 22.55], [-5.07, 4.053, 22.612], [-0.968, 2.002, 22.656], [-3.003, 8.232, 22.662], [1.103, 6.163, 22.503]]}}, {"contact_face": "(110)", "contact_strains_percent": [-1.4, -7.0], "area_angstrom2": 104.6, "formula": "In97P53Sc23", "electron_barrier_eV": 0.06, "hole_barrier_eV": 1.27, "interface_energy_J_per_m2": 0.25, "k_mesh": [4, 2, 1], "largest_force_eV_per_angstrom": 0.062, "relaxation_settled": true, "thickest_mixed_layer_angstrom": 1.4, "contact_atoms": 72, "contact_atoms_over_3.6_angstrom_from_the_semiconductors": 51, "structure_from_the_learned_potential": {"lattice_angstrom": [[8.349, 0.0, 0.0], [0.0, 12.523, 0.0], [-1.964, -3.931, 40.299]], "species": ["In", "In", "In", "In", "In", "In", "In", "In", "Sc", "Sc", "Sc", "Sc", "In", "Sc", "P", "P", "P", "P", "P", "P", "In", "In", "In", "In", "In", "In", "P", "P", "P", "P", "P", "P", "In", "In", "In", "In", "In", "In", "P", "P", "P", "P", "P", "P", "In", "In", "In", "In", "In", "In", "P", "P", "P", "P", "P", "P", "In", "In", "In", "In", "In", "In", "P", "P", "P", "P", "P", "P", "In", "In", "In", "In", "In", "In", "P", "P", "P", "P", "P", "P", "In", "In", "In", "In", "In", "In", "P", "P", "P", "P", "P", "P", "In", "In", "In", "In", "In", "In", "P", "P", "P", "P", "P", "P", "In", "In", "In", "In", "Sc", "Sc", "In", "In", "P", "P", "P", "P", "P", "In", "Sc", "In", "Sc", "In", "In", "Sc", "Sc", "In", "In", "In", "In", "In", "In", "In", "In", "Sc", "Sc", "Sc", "Sc", "In", "In", "In", "In", "In", "In", "In", "In", "In", "In", "In", "In", "Sc", "Sc", "Sc", "Sc", "In", "In", "In", "In", "In", "In", "In", "In", "In", "In", "In", "In", "Sc", "Sc", "Sc", "Sc", "In", "In", "In", "In"], "cartesian_positions_angstrom": [[2.084, 7.732, -15.216], [6.178, 7.67, -15.034], [2.031, 1.58, -15.016], [6.172, 1.695, -15.039], [1.957, 4.557, -14.942], [6.208, 10.774, -14.934], [2.002, 10.763, -14.943], [7.558, 4.324, -13.697], [4.594, 4.077, -13.652], [4.125, 0.042, -13.454], [8.282, 0.024, -13.441], [8.376, 8.464, -13.252], [4.053, 8.279, -13.187], [1.854, 4.164, -11.872], [0.082, 2.179, -11.923], [4.028, 2.174, -11.928], [4.169, 10.496, -11.863], [4.119, 6.014, -11.854], [0.144, 6.257, -11.852], [8.334, 10.55, -11.804], [2.096, 10.448, -10.381], [6.239, 2.137, -10.481], [6.306, 6.199, -10.418], [6.235, 10.448, -10.346], [2.061, 1.766, -10.239], [2.17, 6.526, -10.184], [2.069, 4.149, -9.004], [6.262, 8.314, -8.926], [6.246, 0.052, -8.927], [6.27, 4.152, -8.906], [2.116, 8.493, -8.725], [2.095, 12.38, -8.706], [4.248, 12.542, -7.34], [4.17, 4.171, -7.45], [4.259, 8.35, -7.337], [-0.08, 12.525, -7.359], [0.001, 4.162, -7.427], [-0.06, 8.342, -7.364], [4.171, 2.118, -5.921], [4.172, 6.235, -5.931], [4.193, 10.444, -5.897], [0.004, 2.097, -5.922], [0.005, 6.238, -5.932], [-0.016, 10.431, -5.908], [6.262, 10.436, -4.428], [6.262, 2.087, -4.428], [6.262, 6.262, -4.428], [2.087, 10.436, -4.428], [2.087, 2.087, -4.428], [2.087, 6.262, -4.428], [6.262, 0.0, -2.952], [6.262, 4.174, -2.952], [6.262, 8.349, -2.952], [2.087, 0.0, -2.952], [2.087, 4.174, -2.952], [2.087, 8.349, -2.952], [0.0, 8.349, -1.476], [0.0, 12.524, -1.476], [0.0, 4.174, -1.476], [4.174, 8.349, -1.476], [4.174, 12.524, -1.476], [4.174, 4.174, -1.476], [0.0, 10.436, 0.0], [0.0, 2.087, 0.0], [0.0, 6.262, 0.0], [4.174, 10.436, 0.0], [4.174, 2.087, 0.0], [4.174, 6.262, 0.0], [2.087, 6.262, 1.476], [2.087, 10.436, 1.476], [2.087, 2.087, 1.476], [6.262, 6.262, 1.476], [6.262, 10.436, 1.476], [6.262, 2.087, 1.476], [2.087, 8.349, 2.952], [2.087, 0.0, 2.952], [2.087, 4.174, 2.952], [6.262, 8.349, 2.952], [6.262, 0.0, 2.952], [6.262, 4.174, 2.952], [4.174, 4.174, 4.428], [4.174, 8.349, 4.428], [4.174, 12.524, 4.428], [0.0, 4.174, 4.428], [0.0, 8.349, 4.428], [0.0, 0.0, 4.428], [4.188, 6.26, 5.872], [4.05, 10.441, 5.925], [4.242, 2.073, 5.97], [0.043, 6.251, 5.876], [-0.03, 10.448, 5.9], [0.034, 2.089, 5.984], [6.313, 2.104, 7.505], [6.289, 6.258, 7.262], [6.185, 10.581, 7.255], [2.152, 2.006, 7.445], [2.129, 6.239, 7.346], [1.974, 10.457, 7.483], [1.729, 8.248, 8.822], [2.237, 4.155, 8.822], [6.218, 8.423, 8.718], [2.033, 12.501, 9.016], [6.295, 4.347, 9.001], [6.362, 12.464, 9.036], [3.933, 8.467, 9.918], [0.193, 4.235, 10.341], [4.146, 0.081, 10.44], [4.152, 4.221, 10.552], [6.589, 10.268, 10.609], [6.525, 6.696, 10.645], [0.21, 0.045, 10.976], [1.126, 6.85, 11.105], [4.256, 10.164, 11.843], [4.284, 6.704, 11.869], [0.072, 2.372, 11.979], [4.247, 2.126, 11.964], [7.929, 8.644, 11.998], [2.047, 11.619, 13.338], [2.408, 8.472, 13.306], [6.445, 11.66, 13.456], [6.345, 2.231, 13.543], [2.11, 5.316, 13.534], [6.44, 5.298, 13.505], [2.143, 2.23, 13.529], [5.98, 8.458, 13.59], [0.122, 9.992, 15.053], [4.204, 0.554, 15.148], [8.432, 6.943, 15.159], [4.248, 3.848, 15.195], [0.091, 0.639, 15.308], [8.425, 3.806, 15.341], [4.142, 10.074, 15.339], [4.158, 6.865, 15.376], [2.136, 5.349, 17.087], [2.126, 11.606, 17.044], [6.32, 5.374, 17.0], [6.331, 11.57, 16.936], [2.093, 8.478, 16.94], [2.199, 2.218, 16.884], [6.336, 8.486, 16.895], [6.28, 2.195, 16.868], [4.233, 6.928, 18.632], [4.248, 0.652, 18.586], [8.385, 6.927, 18.61], [8.389, 0.666, 18.585], [4.253, 3.772, 18.601], [4.229, 10.028, 18.608], [8.389, 3.758, 18.6], [8.387, 10.033, 18.599], [2.145, 2.211, 20.247], [2.137, 8.465, 20.289], [6.326, 2.224, 20.274], [6.308, 8.471, 20.262], [2.122, 5.337, 20.288], [2.14, 11.605, 20.263], [6.335, 5.332, 20.303], [6.306, 11.619, 20.261], [4.213, 3.744, 21.924], [4.23, 10.017, 21.95], [8.437, 3.705, 21.999], [8.375, 9.984, 21.921], [4.224, 0.669, 21.969], [4.244, 6.951, 21.962], [8.408, 0.686, 21.929], [8.39, 6.922, 21.978], [2.081, 11.57, 23.428], [2.19, 5.354, 23.462], [6.332, 11.636, 23.47], [6.286, 5.339, 23.529], [2.278, 2.036, 23.87], [2.145, 8.455, 23.671], [6.246, 2.177, 23.768], [6.297, 8.502, 23.674]]}, "structure_relaxed_in_r2scan": {"lattice_angstrom": [[8.349, 0.0, 0.0], [0.0, 12.523, 0.0], [-1.977, -3.939, 40.336]], "species": ["In", "In", "In", "In", "In", "In", "In", "In", "Sc", "Sc", "Sc", "Sc", "In", "Sc", "P", "P", "P", "P", "P", "P", "In", "In", "In", "In", "In", "In", "P", "P", "P", "P", "P", "P", "In", "In", "In", "In", "In", "In", "P", "P", "P", "P", "P", "P", "In", "In", "In", "In", "In", "In", "P", "P", "P", "P", "P", "P", "In", "In", "In", "In", "In", "In", "P", "P", "P", "P", "P", "P", "In", "In", "In", "In", "In", "In", "P", "P", "P", "P", "P", "P", "In", "In", "In", "In", "In", "In", "P", "P", "P", "P", "P", "P", "In", "In", "In", "In", "In", "In", "P", "P", "P", "P", "P", "P", "In", "In", "In", "In", "Sc", "Sc", "In", "In", "P", "P", "P", "P", "P", "In", "Sc", "In", "Sc", "In", "In", "Sc", "Sc", "In", "In", "In", "In", "In", "In", "In", "In", "Sc", "Sc", "Sc", "Sc", "In", "In", "In", "In", "In", "In", "In", "In", "In", "In", "In", "In", "Sc", "Sc", "Sc", "Sc", "In", "In", "In", "In", "In", "In", "In", "In", "In", "In", "In", "In", "Sc", "Sc", "Sc", "Sc", "In", "In", "In", "In"], "cartesian_positions_angstrom": [[2.079, 7.716, -15.224], [6.205, 7.698, -15.023], [2.049, 1.574, -15.083], [6.175, 1.687, -15.049], [1.973, 4.528, -14.947], [6.228, 10.769, -14.934], [2.006, 10.751, -14.975], [7.568, 4.318, -13.75], [4.612, 4.037, -13.664], [4.108, 0.037, -13.488], [8.323, 0.017, -13.469], [8.411, 8.512, -13.286], [4.051, 8.276, -13.194], [1.853, 4.148, -11.947], [0.055, 2.159, -11.9], [4.028, 2.158, -11.915], [4.162, 10.5, -11.859], [4.121, 5.999, -11.866], [0.131, 6.269, -11.87], [8.324, 10.576, -11.787], [2.09, 10.457, -10.385], [6.228, 2.14, -10.465], [6.298, 6.21, -10.445], [6.223, 10.457, -10.344], [2.051, 1.794, -10.224], [2.156, 6.505, -10.207], [2.068, 4.159, -8.97], [6.256, 8.317, -8.917], [6.24, 0.056, -8.899], [6.265, 4.17, -8.893], [2.111, 8.481, -8.739], [2.089, 12.39, -8.7], [4.238, 12.543, -7.34], [4.164, 4.178, -7.454], [4.249, 8.35, -7.35], [-0.078, 12.529, -7.361], [-0.001, 4.167, -7.432], [-0.056, 8.34, -7.379], [4.171, 2.124, -5.904], [4.171, 6.24, -5.913], [4.19, 10.442, -5.884], [0.001, 2.103, -5.904], [0.002, 6.244, -5.914], [-0.015, 10.43, -5.897], [6.262, 10.436, -4.428], [6.262, 2.087, -4.428], [6.262, 6.262, -4.428], [2.087, 10.436, -4.428], [2.087, 2.087, -4.428], [2.087, 6.262, -4.428], [6.262, 0.0, -2.952], [6.262, 4.174, -2.952], [6.262, 8.349, -2.952], [2.087, 0.0, -2.952], [2.087, 4.174, -2.952], [2.087, 8.349, -2.952], [0.0, 8.349, -1.476], [0.0, 12.524, -1.476], [0.0, 4.174, -1.476], [4.174, 8.349, -1.476], [4.174, 12.524, -1.476], [4.174, 4.174, -1.476], [0.0, 10.436, 0.0], [0.0, 2.087, 0.0], [0.0, 6.262, 0.0], [4.174, 10.436, 0.0], [4.174, 2.087, 0.0], [4.174, 6.262, 0.0], [2.087, 6.262, 1.476], [2.087, 10.436, 1.476], [2.087, 2.087, 1.476], [6.262, 6.262, 1.476], [6.262, 10.436, 1.476], [6.262, 2.087, 1.476], [2.087, 8.349, 2.952], [2.087, 0.0, 2.952], [2.087, 4.174, 2.952], [6.262, 8.349, 2.952], [6.262, 0.0, 2.952], [6.262, 4.174, 2.952], [4.174, 4.174, 4.428], [4.174, 8.349, 4.428], [4.174, 12.524, 4.428], [0.0, 4.174, 4.428], [0.0, 8.349, 4.428], [0.0, 0.0, 4.428], [4.172, 6.263, 5.858], [4.041, 10.441, 5.905], [4.245, 2.078, 5.942], [0.035, 6.254, 5.869], [-0.031, 10.45, 5.885], [0.04, 2.091, 5.965], [6.315, 2.092, 7.501], [6.272, 6.266, 7.26], [6.176, 10.583, 7.249], [2.164, 2.006, 7.449], [2.122, 6.256, 7.361], [1.973, 10.447, 7.49], [1.703, 8.26, 8.828], [2.243, 4.167, 8.813], [6.211, 8.429, 8.71], [2.021, 12.498, 9.003], [6.27, 4.335, 8.959], [6.342, 12.468, 9.009], [3.918, 8.466, 9.913], [0.165, 4.236, 10.302], [4.139, 0.069, 10.438], [4.161, 4.247, 10.562], [6.565, 10.283, 10.604], [6.529, 6.696, 10.639], [0.198, 0.012, 10.978], [1.128, 6.784, 11.163], [4.241, 10.183, 11.851], [4.313, 6.759, 11.869], [0.074, 2.358, 11.918], [4.254, 2.129, 11.954], [7.923, 8.629, 11.918], [2.038, 11.644, 13.336], [2.436, 8.488, 13.253], [6.474, 11.641, 13.475], [6.37, 2.233, 13.528], [2.064, 5.298, 13.585], [6.48, 5.304, 13.526], [2.12, 2.23, 13.499], [6.028, 8.457, 13.59], [0.159, 10.001, 15.06], [4.202, 0.537, 15.092], [8.447, 6.96, 15.182], [4.25, 3.843, 15.178], [0.098, 0.619, 15.3], [8.423, 3.815, 15.359], [4.128, 10.047, 15.321], [4.139, 6.845, 15.335], [2.162, 5.335, 17.131], [2.146, 11.598, 17.094], [6.294, 5.374, 16.996], [6.32, 11.554, 16.94], [2.107, 8.471, 16.985], [2.202, 2.203, 16.869], [6.332, 8.478, 16.905], [6.279, 2.18, 16.86], [4.245, 6.935, 18.65], [4.259, 0.64, 18.593], [8.382, 6.917, 18.629], [8.389, 0.648, 18.593], [4.259, 3.769, 18.616], [4.242, 10.028, 18.647], [8.383, 3.754, 18.576], [8.379, 10.019, 18.612], [2.152, 2.192, 20.227], [2.131, 8.463, 20.336], [6.318, 2.229, 20.287], [6.312, 8.474, 20.312], [2.122, 5.336, 20.304], [2.129, 11.603, 20.271], [6.338, 5.331, 20.309], [6.325, 11.618, 20.287], [4.209, 3.747, 21.949], [4.228, 10.023, 21.947], [8.45, 3.703, 22.002], [8.388, 9.992, 21.926], [4.222, 0.65, 21.954], [4.241, 6.921, 21.957], [8.415, 0.684, 21.951], [8.388, 6.93, 21.994], [2.112, 11.565, 23.432], [2.178, 5.338, 23.487], [6.323, 11.633, 23.475], [6.3, 5.332, 23.529], [2.291, 2.047, 23.897], [2.159, 8.439, 23.682], [6.242, 2.177, 23.764], [6.275, 8.499, 23.683]]}}, {"contact_face": "(100)", "contact_strains_percent": [-7.0, -7.0], "area_angstrom2": 69.7, "formula": "In67P37Sc18", "electron_barrier_eV": -0.24, "hole_barrier_eV": 1.58, "interface_energy_J_per_m2": -0.04, "rough_electron_barriers_at_the_semiconductors_upper_and_lower_faces_from_the_field_in_its_middle_eV": [-0.35, -0.13], "k_mesh": [4, 4, 1], "largest_force_eV_per_angstrom": 0.111, "relaxation_settled": true, "thickest_mixed_layer_angstrom": 3.1, "contact_atoms": 53, "contact_atoms_over_3.6_angstrom_from_the_semiconductors": 37, "structure_from_the_learned_potential": {"lattice_angstrom": [[8.349, 0.0, 0.0], [0.0, 8.349, 0.0], [-1.91, 1.68, 41.933]], "species": ["In", "In", "In", "In", "In", "In", "In", "In", "Sc", "Sc", "Sc", "Sc", "Sc", "In", "P", "P", "P", "P", "In", "In", "In", "In", "P", "P", "P", "P", "In", "In", "In", "In", "P", "P", "P", "P", "In", "In", "In", "In", "P", "P", "P", "P", "In", "In", "In", "In", "P", "P", "P", "P", "In", "In", "In", "In", "P", "P", "P", "P", "In", "In", "In", "In", "P", "P", "P", "P", "In", "In", "In", "In", "P", "P", "P", "P", "In", "In", "In", "In", "Sc", "P", "P", "P", "P", "Sc", "In", "Sc", "P", "Sc", "Sc", "In", "In", "In", "In", "In", "In", "In", "In", "In", "Sc", "Sc", "Sc", "Sc", "In", "In", "In", "In", "In", "In", "In", "In", "In", "In", "In", "In", "Sc", "Sc", "Sc", "Sc", "In", "In", "In", "In"], "cartesian_positions_angstrom": [[0.11, 2.118, -15.932], [0.116, 6.218, -15.93], [6.42, 8.348, -15.949], [6.316, 4.164, -15.922], [4.273, 2.061, -15.842], [4.27, 6.272, -15.845], [2.174, 8.34, -15.797], [2.188, 4.166, -15.538], [8.109, 4.165, -13.581], [4.492, 4.168, -13.528], [4.646, 8.345, -13.499], [2.011, 6.49, -13.476], [2.007, 1.839, -13.474], [7.856, 8.337, -13.344], [4.145, 2.092, -11.955], [4.149, 6.249, -11.956], [0.021, 2.23, -11.853], [0.028, 6.104, -11.854], [6.235, 6.258, -10.388], [6.23, 2.08, -10.386], [2.11, 2.11, -10.27], [2.115, 6.242, -10.269], [6.261, -0.006, -8.918], [6.248, 4.17, -8.906], [2.09, 8.35, -8.849], [2.102, 4.175, -8.813], [4.197, 4.173, -7.356], [4.185, 8.347, -7.385], [-0.023, 4.173, -7.382], [-0.011, 8.348, -7.386], [4.182, 6.266, -5.915], [4.183, 2.077, -5.915], [-0.006, 6.261, -5.923], [-0.006, 2.084, -5.923], [6.262, 2.087, -4.428], [6.262, 6.262, -4.428], [2.087, 2.087, -4.428], [2.087, 6.262, -4.428], [6.262, 4.174, -2.952], [6.262, 0.0, -2.952], [2.087, 4.174, -2.952], [2.087, 0.0, -2.952], [0.0, 8.349, -1.476], [0.0, 4.174, -1.476], [4.174, 8.349, -1.476], [4.174, 4.174, -1.476], [0.0, 2.087, 0.0], [0.0, 6.262, 0.0], [4.174, 2.087, 0.0], [4.174, 6.262, 0.0], [2.087, 6.262, 1.476], [2.087, 2.087, 1.476], [6.262, 6.262, 1.476], [6.262, 2.087, 1.476], [2.087, 0.0, 2.952], [2.087, 4.174, 2.952], [6.262, 0.0, 2.952], [6.262, 4.174, 2.952], [4.174, 4.174, 4.428], [4.174, 8.349, 4.428], [0.0, 4.174, 4.428], [0.0, 0.0, 4.428], [4.181, 6.25, 5.936], [4.197, 2.095, 5.947], [0.029, 6.244, 5.901], [-0.062, 2.11, 5.933], [6.243, 2.105, 7.498], [6.307, 6.196, 7.338], [2.059, 2.126, 7.294], [2.084, 6.26, 7.375], [6.301, 8.262, 8.783], [6.152, 4.228, 8.962], [2.034, 0.039, 8.886], [2.077, 4.186, 9.034], [4.264, 7.821, 10.276], [8.222, 8.088, 10.406], [8.191, 4.333, 10.452], [4.206, 5.028, 10.537], [2.166, 2.056, 10.552], [4.439, 1.783, 11.41], [8.274, 2.023, 11.821], [0.286, 6.17, 12.192], [4.472, 4.534, 13.02], [5.998, 2.409, 13.321], [3.408, 0.419, 13.408], [0.231, 0.069, 13.644], [6.022, 8.23, 13.808], [2.432, 5.788, 13.884], [6.533, 5.759, 13.935], [0.453, 3.535, 14.104], [4.409, 1.726, 16.163], [2.376, 7.973, 16.242], [0.287, 5.945, 16.284], [6.511, 3.703, 16.272], [4.426, 5.84, 16.336], [6.524, 7.984, 16.37], [0.299, 1.593, 16.382], [2.382, 3.754, 16.357], [6.538, 5.842, 18.738], [6.534, 1.664, 18.762], [2.35, 5.837, 18.813], [2.366, 1.681, 18.782], [0.298, 7.926, 18.833], [0.265, 3.759, 18.681], [4.429, 7.944, 18.712], [4.458, 3.754, 18.788], [0.27, 5.831, 21.213], [0.266, 1.686, 21.229], [4.444, 5.856, 21.168], [4.449, 1.659, 21.176], [6.536, 7.929, 21.172], [6.542, 3.757, 21.173], [2.353, 7.927, 21.197], [2.348, 3.759, 21.186], [6.549, 5.843, 23.527], [6.545, 1.671, 23.587], [2.35, 5.843, 23.599], [2.362, 1.671, 23.542], [0.286, 7.917, 23.743], [0.287, 3.772, 23.772], [4.45, 7.922, 23.614], [4.447, 3.768, 23.573]]}, "structure_relaxed_in_r2scan": {"lattice_angstrom": [[8.349, 0.0, 0.0], [0.0, 8.349, 0.0], [-1.818, 1.68, 41.968]], "species": ["In", "In", "In", "In", "In", "In", "In", "In", "Sc", "Sc", "Sc", "Sc", "Sc", "In", "P", "P", "P", "P", "In", "In", "In", "In", "P", "P", "P", "P", "In", "In", "In", "In", "P", "P", "P", "P", "In", "In", "In", "In", "P", "P", "P", "P", "In", "In", "In", "In", "P", "P", "P", "P", "In", "In", "In", "In", "P", "P", "P", "P", "In", "In", "In", "In", "P", "P", "P", "P", "In", "In", "In", "In", "P", "P", "P", "P", "In", "In", "In", "In", "Sc", "P", "P", "P", "P", "Sc", "In", "Sc", "P", "Sc", "Sc", "In", "In", "In", "In", "In", "In", "In", "In", "In", "Sc", "Sc", "Sc", "Sc", "In", "In", "In", "In", "In", "In", "In", "In", "In", "In", "In", "In", "Sc", "Sc", "Sc", "Sc", "In", "In", "In", "In"], "cartesian_positions_angstrom": [[0.063, 2.073, -15.884], [0.072, 6.267, -15.892], [6.363, 8.354, -16.081], [6.312, 4.168, -15.949], [4.235, 2.068, -15.867], [4.225, 6.274, -15.869], [2.159, 8.343, -15.82], [2.13, 4.172, -15.531], [8.064, 4.172, -13.569], [4.469, 4.175, -13.589], [4.7, 8.345, -13.559], [1.994, 6.532, -13.458], [1.993, 1.814, -13.454], [7.716, 8.346, -13.186], [4.137, 2.099, -11.951], [4.137, 6.253, -11.947], [0.092, 2.272, -11.793], [0.092, 6.07, -11.794], [6.25, 6.273, -10.447], [6.249, 2.068, -10.448], [2.159, 2.134, -10.26], [2.158, 6.214, -10.261], [6.271, -0.003, -8.921], [6.246, 4.171, -8.925], [2.105, 8.348, -8.848], [2.13, 4.174, -8.764], [4.236, 4.174, -7.353], [4.202, 8.348, -7.399], [-0.035, 4.174, -7.407], [-0.006, 8.348, -7.404], [4.186, 6.272, -5.896], [4.186, 2.075, -5.896], [-0.006, 6.261, -5.912], [-0.006, 2.087, -5.912], [6.262, 2.087, -4.428], [6.262, 6.262, -4.428], [2.087, 2.087, -4.428], [2.087, 6.262, -4.428], [6.262, 4.174, -2.952], [6.262, 0.0, -2.952], [2.087, 4.174, -2.952], [2.087, 0.0, -2.952], [0.0, 8.349, -1.476], [0.0, 4.174, -1.476], [4.174, 8.349, -1.476], [4.174, 4.174, -1.476], [0.0, 2.087, 0.0], [0.0, 6.262, 0.0], [4.174, 2.087, 0.0], [4.174, 6.262, 0.0], [2.087, 6.262, 1.476], [2.087, 2.087, 1.476], [6.262, 6.262, 1.476], [6.262, 2.087, 1.476], [2.087, 0.0, 2.952], [2.087, 4.174, 2.952], [6.262, 0.0, 2.952], [6.262, 4.174, 2.952], [4.174, 4.174, 4.428], [4.174, 8.349, 4.428], [0.0, 4.174, 4.428], [0.0, 0.0, 4.428], [4.176, 6.251, 5.919], [4.208, 2.091, 5.92], [0.04, 6.246, 5.881], [-0.055, 2.106, 5.91], [6.253, 2.104, 7.51], [6.314, 6.207, 7.345], [2.07, 2.104, 7.302], [2.086, 6.229, 7.407], [6.295, 8.268, 8.781], [6.169, 4.231, 8.941], [2.014, 0.016, 8.859], [2.104, 4.143, 9.003], [4.24, 7.829, 10.286], [8.216, 8.074, 10.435], [8.212, 4.309, 10.438], [4.219, 5.008, 10.544], [2.154, 2.003, 10.56], [4.427, 1.808, 11.419], [8.26, 2.051, 11.829], [0.304, 6.086, 12.217], [4.477, 4.475, 13.009], [6.013, 2.357, 13.363], [3.39, 0.494, 13.475], [0.242, 0.054, 13.559], [6.045, 8.169, 13.705], [2.46, 5.768, 13.916], [6.526, 5.728, 13.947], [0.453, 3.562, 14.112], [4.344, 1.777, 16.107], [2.375, 7.95, 16.285], [0.27, 5.964, 16.275], [6.514, 3.71, 16.299], [4.432, 5.848, 16.309], [6.504, 8.026, 16.323], [0.321, 1.606, 16.349], [2.351, 3.8, 16.422], [6.536, 5.875, 18.704], [6.508, 1.677, 18.758], [2.3, 5.868, 18.863], [2.351, 1.697, 18.787], [0.27, 7.958, 18.864], [0.239, 3.765, 18.671], [4.404, 7.957, 18.642], [4.444, 3.784, 18.786], [0.259, 5.84, 21.235], [0.264, 1.707, 21.231], [4.453, 5.882, 21.116], [4.443, 1.667, 21.124], [6.53, 7.943, 21.172], [6.537, 3.777, 21.158], [2.359, 7.943, 21.214], [2.35, 3.784, 21.209], [6.561, 5.85, 23.544], [6.543, 1.685, 23.553], [2.359, 5.857, 23.642], [2.385, 1.676, 23.502], [0.293, 7.936, 23.753], [0.301, 3.768, 23.8], [4.465, 7.917, 23.615], [4.457, 3.783, 23.551]]}}, {"contact_face": "(100)", "contact_strains_percent": [-7.0, -7.0], "area_angstrom2": 87.1, "formula": "In84P47Sc20", "electron_barrier_eV": 0.02, "hole_barrier_eV": 1.32, "interface_energy_J_per_m2": 0.08, "rough_electron_barriers_at_the_semiconductors_upper_and_lower_faces_from_the_field_in_its_middle_eV": [0.16, -0.12], "k_mesh": [4, 4, 1], "largest_force_eV_per_angstrom": 0.095, "relaxation_settled": true, "thickest_mixed_layer_angstrom": 3.1, "contact_atoms": 64, "contact_atoms_over_3.6_angstrom_from_the_semiconductors": 41, "structure_from_the_learned_potential": {"lattice_angstrom": [[4.174, 8.349, 0.0], [-8.349, 4.174, 0.0], [-1.128, 1.633, 41.804]], "species": ["In", "In", "In", "In", "In", "In", "In", "In", "In", "In", "P", "Sc", "In", "Sc", "Sc", "Sc", "Sc", "In", "P", "P", "P", "P", "P", "Sc", "In", "In", "In", "In", "In", "P", "P", "P", "P", "P", "In", "In", "In", "In", "In", "P", "P", "P", "P", "P", "In", "In", "In", "In", "In", "P", "P", "P", "P", "P", "In", "In", "In", "In", "In", "P", "P", "P", "P", "P", "In", "In", "In", "In", "In", "P", "P", "P", "P", "P", "In", "In", "In", "In", "In", "P", "P", "P", "P", "P", "In", "In", "In", "In", "In", "P", "P", "P", "P", "P", "In", "In", "In", "In", "In", "P", "P", "P", "P", "P", "In", "In", "Sc", "Sc", "Sc", "Sc", "In", "P", "In", "In", "In", "In", "In", "In", "In", "In", "In", "Sc", "Sc", "Sc", "Sc", "Sc", "In", "In", "In", "In", "In", "In", "In", "In", "In", "In", "In", "In", "In", "In", "In", "Sc", "Sc", "Sc", "Sc", "Sc", "In", "In", "In", "In", "In"], "cartesian_positions_angstrom": [[-8.199, 4.57, -16.217], [-4.608, 9.84, -16.169], [-2.136, 6.416, -16.158], [1.387, 9.011, -16.215], [0.745, 6.147, -16.023], [-5.019, 6.915, -16.004], [-2.435, 3.504, -15.929], [-1.432, 9.456, -15.99], [-5.28, 4.037, -16.039], [0.497, 3.271, -15.892], [2.79, 8.048, -13.944], [-3.098, 11.112, -13.894], [-2.954, 8.123, -13.803], [-1.197, 5.094, -13.477], [2.203, 5.552, -13.403], [-0.137, 1.829, -13.268], [0.524, 9.123, -13.19], [-5.436, 4.881, -13.031], [-2.361, 2.902, -12.671], [-6.481, 7.348, -12.429], [-3.28, 6.077, -12.25], [0.226, 6.741, -11.971], [-4.154, 10.177, -11.708], [-4.482, 7.887, -10.799], [-1.562, 10.413, -10.874], [-1.647, 2.157, -10.294], [2.121, 6.464, -10.23], [-1.633, 6.189, -10.237], [-7.183, 6.211, -10.159], [-2.18, 8.392, -9.028], [-6.251, 4.07, -9.059], [2.068, 4.194, -8.85], [-2.036, 4.171, -8.786], [2.033, 8.484, -8.786], [-0.117, 8.393, -7.402], [-4.249, 4.202, -7.469], [-4.166, 8.322, -7.332], [0.057, -0.06, -7.439], [-0.009, 4.167, -7.252], [-4.198, 2.13, -5.945], [-4.177, 6.231, -5.915], [-4.17, 10.422, -5.92], [0.024, 2.023, -5.914], [-0.001, 6.31, -5.909], [2.087, 6.262, -4.428], [-2.087, 2.087, -4.428], [-2.087, 6.262, -4.428], [-2.087, 10.436, -4.428], [-6.262, 6.262, -4.428], [2.087, 8.349, -2.952], [-2.087, 4.174, -2.952], [-2.087, 8.349, -2.952], [-6.262, 4.174, -2.952], [2.087, 4.174, -2.952], [-4.174, 8.349, -1.476], [0.0, 0.0, -1.476], [0.0, 4.174, -1.476], [0.0, 8.349, -1.476], [-4.174, 4.174, -1.476], [-4.174, 10.436, 0.0], [0.0, 2.087, 0.0], [0.0, 6.262, 0.0], [-4.174, 2.087, 0.0], [-4.174, 6.262, 0.0], [-2.087, 6.262, 1.476], [-2.087, 10.436, 1.476], [-6.262, 6.262, 1.476], [2.087, 6.262, 1.476], [-2.087, 2.087, 1.476], [-2.087, 8.349, 2.952], [-6.262, 4.174, 2.952], [2.087, 4.174, 2.952], [2.087, 8.349, 2.952], [-2.087, 4.174, 2.952], [0.0, 4.174, 4.428], [0.0, 8.349, 4.428], [-4.174, 4.174, 4.428], [-4.174, 8.349, 4.428], [0.0, 0.0, 4.428], [0.008, 6.257, 5.927], [-4.192, 2.09, 5.904], [-4.177, 6.26, 5.916], [-4.179, 10.433, 5.912], [0.021, 2.089, 5.91], [-6.252, 6.268, 7.4], [2.098, 6.213, 7.399], [-2.091, 2.095, 7.33], [-2.091, 6.277, 7.381], [-2.1, 10.456, 7.381], [2.103, 8.356, 8.795], [-2.091, 4.159, 8.835], [-2.099, 8.38, 8.862], [-6.285, 4.181, 8.897], [-6.246, 8.313, 8.941], [0.042, 8.313, 10.259], [-4.176, 4.206, 10.308], [-0.043, 4.165, 10.358], [-0.054, 0.073, 10.325], [-4.128, 8.341, 10.416], [-0.078, 6.27, 11.787], [-0.056, 10.392, 11.787], [-4.541, 10.523, 11.913], [-0.15, 2.117, 11.956], [-3.932, 6.205, 11.964], [-2.314, 9.899, 13.133], [-6.179, 6.799, 13.157], [-1.892, 6.828, 13.484], [1.731, 5.992, 13.553], [-3.238, 3.696, 13.591], [-8.312, 4.293, 13.563], [1.215, 8.945, 13.766], [-5.8, 4.013, 14.099], [-0.672, 4.677, 15.381], [-2.892, 8.669, 15.86], [-5.952, 8.224, 15.844], [-3.58, 5.595, 15.932], [-1.227, 1.931, 15.916], [-4.455, 2.268, 16.04], [-0.132, 7.478, 16.006], [3.091, 7.104, 16.065], [-6.697, 5.268, 16.207], [-2.419, 3.485, 18.376], [-4.887, 6.815, 18.434], [1.083, 5.985, 18.406], [-1.439, 9.285, 18.553], [-8.249, 4.369, 18.595], [1.427, 8.907, 18.241], [-5.349, 3.866, 18.469], [0.507, 3.136, 18.337], [-1.883, 6.382, 18.302], [-4.312, 9.74, 18.406], [-4.016, 2.219, 20.832], [-6.552, 5.603, 20.839], [-0.689, 4.76, 20.79], [-3.164, 8.054, 20.853], [2.659, 7.264, 20.855], [-1.115, 1.847, 20.841], [-3.602, 5.157, 20.778], [-6.088, 8.531, 20.797], [-0.249, 7.642, 20.853], [-2.786, 10.998, 20.888], [-2.343, 3.51, 23.185], [-4.849, 6.841, 23.161], [0.987, 6.018, 23.239], [-1.524, 9.344, 23.245], [-8.178, 4.344, 23.317], [1.407, 8.932, 23.258], [-5.261, 3.942, 23.196], [0.602, 3.126, 23.207], [-1.929, 6.391, 23.392], [-4.443, 9.764, 23.358]]}, "structure_relaxed_in_r2scan": {"lattice_angstrom": [[4.174, 8.349, 0.0], [-8.349, 4.174, 0.0], [-1.19, 1.69, 41.8]], "species": ["In", "In", "In", "In", "In", "In", "In", "In", "In", "In", "P", "Sc", "In", "Sc", "Sc", "Sc", "Sc", "In", "P", "P", "P", "P", "P", "Sc", "In", "In", "In", "In", "In", "P", "P", "P", "P", "P", "In", "In", "In", "In", "In", "P", "P", "P", "P", "P", "In", "In", "In", "In", "In", "P", "P", "P", "P", "P", "In", "In", "In", "In", "In", "P", "P", "P", "P", "P", "In", "In", "In", "In", "In", "P", "P", "P", "P", "P", "In", "In", "In", "In", "In", "P", "P", "P", "P", "P", "In", "In", "In", "In", "In", "P", "P", "P", "P", "P", "In", "In", "In", "In", "In", "P", "P", "P", "P", "P", "In", "In", "Sc", "Sc", "Sc", "Sc", "In", "P", "In", "In", "In", "In", "In", "In", "In", "In", "In", "Sc", "Sc", "Sc", "Sc", "Sc", "In", "In", "In", "In", "In", "In", "In", "In", "In", "In", "In", "In", "In", "In", "In", "Sc", "Sc", "Sc", "Sc", "Sc", "In", "In", "In", "In", "In"], "cartesian_positions_angstrom": [[-8.155, 4.525, -16.23], [-4.614, 9.787, -16.159], [-2.098, 6.39, -16.181], [1.419, 9.009, -16.192], [0.762, 6.125, -15.998], [-4.996, 6.86, -16.129], [-2.381, 3.508, -15.988], [-1.425, 9.403, -15.977], [-5.237, 3.99, -15.946], [0.523, 3.23, -15.94], [2.822, 8.054, -13.896], [-3.132, 11.092, -13.865], [-3.057, 8.079, -13.896], [-1.189, 5.051, -13.454], [2.202, 5.579, -13.4], [-0.124, 1.842, -13.312], [0.558, 9.096, -13.211], [-5.491, 4.908, -13.014], [-2.358, 2.863, -12.613], [-6.518, 7.37, -12.402], [-3.312, 6.077, -12.269], [0.205, 6.734, -11.951], [-4.218, 10.252, -11.634], [-4.475, 7.926, -10.804], [-1.613, 10.461, -10.905], [-1.628, 2.163, -10.268], [2.066, 6.456, -10.196], [-1.674, 6.201, -10.252], [-7.167, 6.239, -10.144], [-2.166, 8.422, -9.045], [-6.246, 4.087, -9.048], [2.072, 4.212, -8.82], [-2.036, 4.195, -8.77], [2.035, 8.49, -8.763], [-0.12, 8.402, -7.406], [-4.25, 4.217, -7.465], [-4.142, 8.334, -7.349], [0.072, -0.057, -7.445], [-0.01, 4.186, -7.25], [-4.198, 2.136, -5.928], [-4.176, 6.246, -5.905], [-4.169, 10.429, -5.905], [0.02, 2.031, -5.905], [-0.006, 6.325, -5.892], [2.087, 6.262, -4.428], [-2.087, 2.087, -4.428], [-2.087, 6.262, -4.428], [-2.087, 10.436, -4.428], [-6.262, 6.262, -4.428], [2.087, 8.349, -2.952], [-2.087, 4.174, -2.952], [-2.087, 8.349, -2.952], [-6.262, 4.174, -2.952], [2.087, 4.174, -2.952], [-4.174, 8.349, -1.476], [0.0, 0.0, -1.476], [0.0, 4.174, -1.476], [0.0, 8.349, -1.476], [-4.174, 4.174, -1.476], [-4.174, 10.436, 0.0], [0.0, 2.087, 0.0], [0.0, 6.262, 0.0], [-4.174, 2.087, 0.0], [-4.174, 6.262, 0.0], [-2.087, 6.262, 1.476], [-2.087, 10.436, 1.476], [-6.262, 6.262, 1.476], [2.087, 6.262, 1.476], [-2.087, 2.087, 1.476], [-2.087, 8.349, 2.952], [-6.262, 4.174, 2.952], [2.087, 4.174, 2.952], [2.087, 8.349, 2.952], [-2.087, 4.174, 2.952], [0.0, 4.174, 4.428], [0.0, 8.349, 4.428], [-4.174, 4.174, 4.428], [-4.174, 8.349, 4.428], [0.0, 0.0, 4.428], [0.009, 6.26, 5.912], [-4.186, 2.091, 5.889], [-4.177, 6.261, 5.907], [-4.178, 10.435, 5.899], [0.02, 2.091, 5.894], [-6.256, 6.275, 7.406], [2.099, 6.219, 7.406], [-2.086, 2.095, 7.337], [-2.088, 6.274, 7.39], [-2.092, 10.458, 7.379], [2.123, 8.359, 8.793], [-2.083, 4.158, 8.826], [-2.082, 8.384, 8.844], [-6.282, 4.183, 8.877], [-6.242, 8.324, 8.931], [0.052, 8.328, 10.263], [-4.168, 4.205, 10.306], [-0.037, 4.145, 10.373], [-0.034, 0.06, 10.347], [-4.114, 8.356, 10.409], [-0.059, 6.272, 11.748], [-0.057, 10.41, 11.772], [-4.512, 10.514, 11.923], [-0.13, 2.095, 11.962], [-3.941, 6.213, 11.916], [-2.263, 9.894, 13.132], [-6.156, 6.807, 13.149], [-1.894, 6.813, 13.439], [1.701, 6.013, 13.561], [-3.23, 3.655, 13.641], [-8.282, 4.264, 13.601], [1.243, 8.915, 13.745], [-5.761, 4.014, 14.126], [-0.658, 4.627, 15.236], [-2.885, 8.684, 15.86], [-5.98, 8.229, 15.828], [-3.526, 5.618, 15.943], [-1.218, 1.906, 15.927], [-4.41, 2.209, 16.088], [-0.147, 7.432, 16.001], [3.002, 7.117, 16.076], [-6.664, 5.318, 16.215], [-2.409, 3.501, 18.404], [-4.895, 6.806, 18.455], [1.058, 5.968, 18.44], [-1.477, 9.301, 18.596], [-8.254, 4.33, 18.626], [1.409, 8.896, 18.324], [-5.347, 3.866, 18.456], [0.492, 3.109, 18.35], [-1.888, 6.395, 18.347], [-4.343, 9.729, 18.372], [-4.018, 2.226, 20.841], [-6.57, 5.595, 20.852], [-0.695, 4.747, 20.812], [-3.172, 8.061, 20.842], [2.656, 7.251, 20.875], [-1.125, 1.831, 20.855], [-3.62, 5.16, 20.79], [-6.096, 8.517, 20.778], [-0.242, 7.646, 20.844], [-2.785, 11.006, 20.886], [-2.363, 3.51, 23.169], [-4.865, 6.836, 23.131], [0.97, 6.015, 23.191], [-1.533, 9.356, 23.197], [-8.188, 4.332, 23.362], [1.395, 8.925, 23.287], [-5.27, 3.946, 23.223], [0.58, 3.106, 23.206], [-1.934, 6.415, 23.329], [-4.461, 9.763, 23.306]]}}], "notes_on_the_results": {"notes": ["the chemical potentials given are in the middle of the range that the two crystals allow; the search could add or remove atoms at those, as if from a reservoir, and the interface energy includes what that gained; had the two crystals been their only source, with pure elements left over, the same cells would give about 0.7 J/m², or less if those elements reacted in turn", "at electron barriers under 0.09 eV the Fermi level is inside r²SCAN's own conduction band, whose electrons may hold the barrier up", "in 2 of its 4 cells the two crystals have mixed, so the interface isn't abrupt: the barrier there is that of the mixed layer found, and not of the contact's own crystal and face, and the interface energy includes the heat of that reaction, as far as this thin cell and short search let it go"]}, "run_times": ["structure search with the learned potential PET-MAD, 5 runs (122 to 175 atoms): 404 to 740 s each on 16 vCPUs (AMD EPYC, Intel Xeon).", "r²SCAN relaxation in our DFT code, 4 runs (122 to 173 atoms): 76 to 330 s each on 16 vCPUs (AMD EPYC, Intel Xeon).", "r²SCAN single point in our DFT code (141 atoms): 516 s on 60 vCPUs (AMD EPYC).", "r²SCAN single point in our DFT code, 2 runs (151 to 173 atoms): 85 to 100 s each on 60 vCPUs (AMD EPYC).", "r²SCAN single point in our DFT code (122 atoms): 383 s on 16 vCPUs (Intel Xeon)."]}